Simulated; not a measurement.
{"stack_from_the_bottom_up": "RuAl(110) | 7 atomic planes of Ti-terminated TiN(111) | RuAl(110)", "subject": "The electrical resistance and the adhesion of a thin crystalline layer between two conductors, as at the floor of a via in a chip's wiring.", "series": ["Conductors on both sides of 7 atomic planes of Ti-terminated TiN(111) (what changes is the conductor, and with it the match of the lattices)", "Liners between two crystals of RuAl(110) (what changes is the liner, which is one sheet, a film of about 1 nm, or a few such films)"], "method": {"structure": "Plane-wave PAW r²SCAN in our DFT code, at 0 K, with a smooth cutoff centred on 510 eV and no spin–orbit coupling. The slab has 190 atoms and 76 Å², with vacuum beyond it and a dipole correction. Its crystals share one plane lattice, at which each bulk was relaxed along the normal. Each lead's outer planes keep that bulk's spacing, and the upper ones move as one block. The rest was relaxed with 10 k-points in the plane and 0.2 eV of Gaussian smearing, without spin.", "search": "The learned potentials PET-MAD-XS and PET-MAD proposed forms, in 360 relaxations and short anneals. Those varied each crystal's translation and twin, and the number of each lead's atoms at its face (by whole formula units), which come from or go to its bulk. 2 of 2 independent searches ended within 0.01 J/m² of PET-MAD's lowest. r²SCAN relaxed 2 forms, and the lowest that kept both leads' crystals whole is given. The faces, their terminations and orientation, and the repeat were chosen, and not searched. The interfaces were kept sharp, so mixing and reaction weren't tried.", "resistance": "Landauer transmission at zero bias between two semi-infinite perfect crystals, from plane-wave PAW DFT in our DFT code, in r²SCAN, PBEsol and LAK (the meta-GGA of Lebeda, Aschebrock and Kümmel), all on one structure. The junction's potential comes from a slab of 310 atoms, with about 15 Å or more of each crystal, k-points that span 38 Å or more, a Gaussian smearing of 0.1 eV and no search for lower electronic states. Each crystal's potential comes from a bulk run of its own. The plane waves fade out smoothly around 510 eV in r²SCAN, 480 eV in PBEsol and 570 eV in LAK. The conductance per area, G, is averaged over the electrons' energies at 300 K, with the atoms at rest, and is summed over 74 inequivalent k-points in r²SCAN, on a fixed mesh of 18×8. With G₁ and G₂ the perfect crystals' ballistic conductances, the specific resistance is 1/G − (1/G₁ + 1/G₂)/2, a formula that takes the arriving electrons' directions to be randomised. 1 fΩ m² is 10⁻¹⁵ Ω m².", "adhesion": "The work of adhesion parts two materials. A bare lead is left with a perfect, pure face, for which any atoms come from or go to its bulk, and a film stays on its other side. The stack has the same layers from both ends, so only its upper side was parted. Each half keeps the stack's plane lattice, and was shaken and relaxed by r²SCAN, with no search for reconstructions. The energies are single points with 22 k-points and 0.15 eV of smearing, extrapolated to none, each with a search for lower electronic states, which tries other magnetic orders in r²SCAN only. PBEsol and RPBE use r²SCAN's structures, scaled evenly to their own mean volume of the two leads."}, "checks_and_errors": {"resistance": "This method missed its lab check. On sharp joins of 27 pairs of elemental metals, the main method differed from the resistances measured in cold, mostly sputtered multilayers by a factor of 1.8 on average, with 16 too high, and several off by over threefold. A magnet counted by a quarter of the sum of its two spins' resistances. Without the 4 pairs that mix most in those samples the mean factor was 1.6. Where two pairs' measurements differ by over 75%, it ordered them rightly 83% of the time. Through a layer of h-BN it was many orders of magnitude under the one measurement, whose transferred sheet may not have been in clean contact. We found no usable measurement for a conducting liner, a residue or a compound's join. As a second code, SIESTA with TBtrans repeated 88 of our smaller junctions in PBEsol, on the same structures and by the same formula. Of those, 53 had a liner or residue, and 81 were drawn at random. It gave no result on 2 more. It hadn't finished 2 more. Our DFT code's whole resistance differed from SIESTA's by a median 1.9%, and by at most 17%.", "adhesion": "Works of adhesion missed our lab check, on 12 similar pairs, nearly all with Cu. Clean cells at 0 K differed from the measurements, most of which were made hot, by 99% of their size on average (10 too high).", "our_tests_of_these_stacks": "In 12 stacks, longer leads with refined k-points moved the resistance by under 4%, but by 9% through graphene. In eight, denser k-points moved the work by under 1%. Relaxing 4 Å more of each lead moved the work by up to 3%, and the resistance by up to 4% in six joins and by 5, 9 and 21% through three crystalline films. In 11 such stacks drawn at random, a search of twice the effort from another seed found a form over 0.01 J/m² lower once, by 0.08 J/m². The match matters more: Mo(001) | TiN(001) | Mo(001) had about three times the resistance and twice the adhesion with Mo[100] along TiN[110], atom for atom, as with their cube axes aligned, at 8:9 cells. ", "limits": "The film has no vacancies or grain boundaries, and its atoms are at rest, so it lacks a real film's own resistivity, and its resistance needn't rise with its thickness. A real liner is often amorphous, off its formula or oxidised. A small repeat has no widely spaced misfit dislocations, and fixes the crystals' orientation and strain."}, "layers_in_r²SCAN": {"lower RuAl": {"crystal": "CsCl type", "surface_cells": 6, "principal_strains_in_the_plane_percent": [0.8, 0.1], "strain_along_the_normal_percent": -0.3}, "TiN": {"crystal": "rock salt", "surface_cells": 10, "principal_strains_in_the_plane_percent": [-0.2, -1.6], "height_from_its_lowest_atom_to_its_highest_A": 7.36, "mean_and_largest_distance_of_an_atom_from_its_crystal's_site_A": [0.04, 0.09], "least_angle_between_its_closest_rows_of_metal_atoms_and_those_of_the_crystal_below_deg": 19}, "upper RuAl": {"crystal": "CsCl type", "surface_cells": 6, "principal_strains_in_the_plane_percent": [0.8, 0.1], "strain_along_the_normal_percent": -0.3, "least_angle_between_its_closest_rows_of_metal_atoms_and_those_of_the_crystal_below_deg": 19}, "atoms_added_to_the_lower_and_the_upper_lead's_perfect_face": [0, 0]}, "resistance": {"by_method": {"r²SCAN": {"specific_resistance_fOhm_m2": 3.37, "conductance_per_fOhm_m2": 0.2437, "perfect_crystal's_ballistic_conductance_per_fOhm_m2": 1.36, "percent_of_channels_reflected": 82.1, "change_in_the_resistance_on_every_other_k_point_percent": 1.6}, "PBEsol": {"specific_resistance_fOhm_m2": 3.26, "conductance_per_fOhm_m2": 0.2503, "perfect_crystal's_ballistic_conductance_per_fOhm_m2": 1.37, "percent_of_channels_reflected": 81.7, "change_in_the_resistance_on_every_other_k_point_percent": 1.1}, "LAK": {"specific_resistance_fOhm_m2": 3.47, "conductance_per_fOhm_m2": 0.2378, "perfect_crystal's_ballistic_conductance_per_fOhm_m2": 1.36, "percent_of_channels_reflected": 82.6, "change_in_the_resistance_on_every_other_k_point_percent": 1.2}}, "range_across_methods_as_percent_of_their_mean": 6.2, "what_it_adds_to_a_via_of_10_by_10_nm_in_r²SCAN_ohm": 33.7}, "adhesion": {"TiN | upper RuAl": {"work_of_adhesion_J_m2": {"r²SCAN": 4.71, "PBEsol": 4.82, "RPBE": 4.04}, "work_functions_of_the_parted_faces_in_r²SCAN_eV": {"lower half": 4.54, "upper half": 4.78}}}, "with_copper_for_comparison": {"Cu(111) | 7 atomic planes of Ti-terminated TiN(111) | Cu(111)": {"specific_resistance_fOhm_m2": {"r²SCAN": 3.88, "PBEsol": 3.66, "LAK": 4.08}, "work_of_adhesion_J_m2": {"r²SCAN": 3.7, "PBEsol": 3.89, "RPBE": 3.01}}}, "bonds_and_charges_in_r²SCAN": {"lower RuAl | TiN": {"spacing_of_the_two_first_layers_A": 2.31, "their_ranges_of_heights_A": [0.46, 0.07], "pairs_of_the_two_materials": {"Al-N": {"shortest_A": 3.62}, "Al-Ti": {"shortest_A": 2.63, "within_3.19_A": {"per_nm2": 15.8, "mean_A": 2.86}}, "Ru-N": {"shortest_A": 3.41}, "Ru-Ti": {"shortest_A": 2.33, "within_3.48_A": {"per_nm2": 24.9, "mean_A": 2.88}}}, "atoms_at_the_interface": {"lower RuAl": {"Ru": {"atoms": 6, "mean_bader_charge_e": -2.15, "mean_hirshfeld_moment_muB": 0.0}, "Al": {"atoms": 6, "mean_bader_charge_e": 1.69, "mean_hirshfeld_moment_muB": 0.0}}, "TiN": {"Ti": {"atoms": 10, "mean_bader_charge_e": 1.41, "mean_hirshfeld_moment_muB": 0.0}}}}, "TiN | upper RuAl": {"spacing_of_the_two_first_layers_A": 2.31, "their_ranges_of_heights_A": [0.07, 0.46], "pairs_of_the_two_materials": {"N-Al": {"shortest_A": 3.62}, "N-Ru": {"shortest_A": 3.41}, "Ti-Al": {"shortest_A": 2.63, "within_3.19_A": {"per_nm2": 15.8, "mean_A": 2.86}}, "Ti-Ru": {"shortest_A": 2.33, "within_3.48_A": {"per_nm2": 26.3, "mean_A": 2.91}}}, "atoms_at_the_interface": {"TiN": {"Ti": {"atoms": 10, "mean_bader_charge_e": 1.41, "mean_hirshfeld_moment_muB": 0.0}}, "upper RuAl": {"Ru": {"atoms": 6, "mean_bader_charge_e": -2.15, "mean_hirshfeld_moment_muB": 0.0}, "Al": {"atoms": 6, "mean_bader_charge_e": 1.69, "mean_hirshfeld_moment_muB": 0.0}}}}, "the leads' deeper relaxed planes": {"lower RuAl": {"Ru": {"atoms": 12, "mean_bader_charge_e": -2.24, "mean_hirshfeld_moment_muB": -0.01}, "Al": {"atoms": 12, "mean_bader_charge_e": 2.09, "mean_hirshfeld_moment_muB": 0.0}}, "upper RuAl": {"Ru": {"atoms": 12, "mean_bader_charge_e": -2.24, "mean_hirshfeld_moment_muB": -0.01}, "Al": {"atoms": 12, "mean_bader_charge_e": 2.09, "mean_hirshfeld_moment_muB": 0.0}}}, "net_bader_charge_e_per_nm2": {"lower RuAl": -6.3, "TiN": 12.5, "upper RuAl": -6.3}}, "notes": ["r²SCAN found moments of up to 0.3 μB in the stack, 0.7 μB in the lower half and 0.4 μB in the upper half, counting the slab's far faces.", "PBEsol found moments of up to 0.6 μB in the lower half, counting the slab's far faces.", "RPBE found moments of up to 0.7 μB in the lower half, counting the slab's far faces."], "structure": {"about": "The relaxed slab. Its first 24 atoms and its next 24 are perfect crystal, which the lower and the upper lead continue.", "cell_A": [[5.1723, 0.0, 0.0], [0.0, 14.7302, 0.0], [0.0, 0.0, 42.0]], "atoms_A": [["Al", 4.292, 4.918, 8.602], ["Al", 2.568, 7.373, 8.602], ["Al", 0.843, 9.828, 8.602], ["Al", 4.292, 12.283, 8.602], ["Al", 2.568, 0.008, 8.602], ["Al", 0.843, 2.463, 8.602], ["Ru", 1.706, 4.918, 8.602], ["Ru", 5.154, 7.373, 8.602], ["Ru", 3.43, 9.828, 8.602], ["Ru", 1.706, 12.283, 8.602], ["Ru", 5.154, 0.008, 8.602], ["Ru", 3.43, 2.463, 8.602], ["Al", 2.568, 3.69, 6.5], ["Al", 0.843, 6.145, 6.5], ["Al", 4.292, 8.6, 6.5], ["Al", 2.568, 11.055, 6.5], ["Al", 0.843, 13.51, 6.5], ["Al", 4.292, 1.235, 6.5], ["Ru", 5.154, 3.69, 6.5], ["Ru", 3.43, 6.145, 6.5], ["Ru", 1.706, 8.6, 6.5], ["Ru", 5.154, 11.055, 6.5], ["Ru", 3.43, 13.51, 6.5], ["Ru", 1.706, 1.235, 6.5], ["Ru", 4.999, 7.32, 33.155], ["Ru", 1.551, 4.865, 33.155], ["Ru", 3.275, 2.41, 33.155], ["Ru", 4.999, 14.686, 33.155], ["Ru", 1.551, 12.23, 33.155], ["Ru", 3.275, 9.775, 33.155], ["Al", 2.413, 7.32, 33.155], ["Al", 4.137, 4.865, 33.155], ["Al", 0.689, 2.41, 33.155], ["Al", 2.413, 14.686, 33.155], ["Al", 4.137, 12.23, 33.155], ["Al", 0.689, 9.775, 33.155], ["Ru", 3.275, 6.093, 35.257], ["Ru", 4.999, 3.638, 35.257], ["Ru", 1.551, 1.183, 35.257], ["Ru", 3.275, 13.458, 35.257], ["Ru", 4.999, 11.003, 35.257], ["Ru", 1.551, 8.548, 35.257], ["Al", 0.689, 6.093, 35.257], ["Al", 2.413, 3.638, 35.257], ["Al", 4.137, 1.183, 35.257], ["Al", 0.689, 13.458, 35.257], ["Al", 2.413, 11.003, 35.257], ["Al", 4.137, 8.548, 35.257], ["Ti", 2.942, 10.757, 17.266], ["Ti", 0.385, 9.336, 17.222], ["Ti", 2.913, 7.796, 17.2], ["Ti", 0.311, 6.392, 17.267], ["Ti", 2.998, 4.914, 17.243], ["Ti", 0.388, 3.361, 17.232], ["Ti", 2.931, 1.957, 17.255], ["Ti", 0.339, 0.435, 17.254], ["Ti", 2.871, 13.776, 17.233], ["Ti", 0.267, 12.253, 17.242], ["N", 2.064, 9.312, 18.426], ["N", 4.656, 7.854, 18.399], ["N", 2.064, 6.364, 18.401], ["N", 4.684, 4.88, 18.397], ["N", 2.094, 3.421, 18.418], ["N", 4.667, 1.931, 18.416], ["N", 2.043, 0.492, 18.446], ["N", 4.601, 13.729, 18.439], ["N", 2.037, 12.25, 18.378], ["N", 4.64, 10.79, 18.436], ["Ti", 1.175, 10.795, 19.624], ["Ti", 3.788, 9.3, 19.616], ["Ti", 1.203, 7.852, 19.618], ["Ti", 3.786, 6.374, 19.613], ["Ti", 1.215, 4.888, 19.609], ["Ti", 3.81, 3.428, 19.616], ["Ti", 1.201, 1.951, 19.618], ["Ti", 3.778, 0.474, 19.629], ["Ti", 1.185, 13.72, 19.632], ["Ti", 3.75, 12.263, 19.618], ["N", 0.329, 9.315, 20.879], ["N", 2.924, 7.839, 20.877], ["N", 0.347, 6.37, 20.876], ["N", 2.94, 4.895, 20.875], ["N", 0.354, 3.426, 20.882], ["N", 2.93, 1.953, 20.881], ["N", 0.324, 0.47, 20.875], ["N", 2.9, 13.728, 20.874], ["N", 0.314, 12.259, 20.881], ["N", 2.906, 10.784, 20.88], ["Ti", 4.64, 10.78, 22.142], ["Ti", 2.051, 9.302, 22.139], ["Ti", 4.638, 7.854, 22.14], ["Ti", 2.079, 6.358, 22.132], ["Ti", 4.676, 4.891, 22.137], ["Ti", 2.07, 3.434, 22.124], ["Ti", 4.649, 1.95, 22.127], ["Ti", 2.053, 0.473, 22.138], ["Ti", 4.615, 13.726, 22.14], ["Ti", 2.039, 12.266, 22.147], ["N", 3.77, 9.301, 23.358], ["N", 1.19, 7.842, 23.33], ["N", 3.786, 6.363, 23.32], ["N", 1.217, 4.904, 23.377], ["N", 3.826, 3.424, 23.317], ["N", 1.21, 1.932, 23.31], ["N", 3.759, 0.492, 23.34], ["N", 1.16, 13.733, 23.338], ["N", 3.742, 12.274, 23.359], ["N", 1.189, 10.789, 23.354], ["Ti", 2.94, 10.763, 24.488], ["Ti", 0.339, 9.358, 24.556], ["Ti", 2.868, 7.818, 24.535], ["Ti", 0.311, 6.397, 24.49], ["Ti", 2.987, 4.9, 24.514], ["Ti", 0.383, 3.379, 24.521], ["Ti", 2.915, 1.988, 24.502], ["Ti", 0.324, 0.466, 24.5], ["Ti", 2.865, 13.793, 24.525], ["Ti", 0.255, 12.241, 24.511], ["Ru", 5.006, 10.961, 26.661], ["Ru", 1.593, 8.558, 26.684], ["Ru", 3.208, 6.128, 26.672], ["Ru", 4.829, 3.752, 26.729], ["Ru", 1.581, 1.155, 26.62], ["Ru", 3.424, 13.363, 26.75], ["Al", 2.391, 11.007, 27.06], ["Al", 4.177, 8.521, 26.909], ["Al", 0.663, 6.11, 27.078], ["Al", 2.271, 3.621, 26.887], ["Al", 4.162, 1.188, 26.916], ["Al", 0.808, 13.463, 26.934], ["Ru", 3.291, 9.744, 28.98], ["Ru", 4.984, 7.351, 29.003], ["Ru", 1.534, 4.84, 28.969], ["Ru", 3.263, 2.416, 28.933], ["Ru", 5.013, 14.687, 28.939], ["Ru", 1.562, 12.249, 28.986], ["Al", 0.707, 9.785, 28.934], ["Al", 2.394, 7.308, 28.943], ["Al", 4.105, 4.898, 28.968], ["Al", 0.674, 2.401, 28.898], ["Al", 2.432, 14.696, 28.911], ["Al", 4.165, 12.195, 28.972], ["Ru", 1.547, 8.546, 31.056], ["Ru", 3.267, 6.093, 31.062], ["Ru", 4.993, 3.631, 31.046], ["Ru", 1.553, 1.185, 31.037], ["Ru", 3.28, 13.464, 31.049], ["Ru", 5.011, 11.002, 31.062], ["Al", 4.132, 8.553, 31.098], ["Al", 0.685, 6.085, 31.076], ["Al", 2.409, 3.629, 31.072], ["Al", 4.137, 1.184, 31.055], ["Al", 0.69, 13.471, 31.077], ["Al", 2.424, 11.0, 31.074], ["Ru", 3.426, 6.187, 15.094], ["Ru", 1.664, 8.59, 15.072], ["Ru", 0.048, 11.02, 15.085], ["Ru", 3.598, 13.395, 15.026], ["Ru", 1.675, 1.261, 15.135], ["Ru", 5.005, 3.783, 15.005], ["Al", 0.868, 6.139, 14.697], ["Al", 4.253, 8.626, 14.847], ["Al", 2.593, 11.036, 14.678], ["Al", 0.984, 13.526, 14.869], ["Al", 4.265, 1.228, 14.84], ["Al", 2.449, 3.683, 14.822], ["Ru", 5.139, 7.403, 12.777], ["Ru", 3.446, 9.796, 12.753], ["Ru", 1.722, 12.307, 12.787], ["Ru", 5.165, 0.001, 12.823], ["Ru", 3.416, 2.46, 12.817], ["Ru", 1.695, 4.898, 12.771], ["Al", 2.55, 7.363, 12.823], ["Al", 0.862, 9.84, 12.814], ["Al", 4.324, 12.249, 12.788], ["Al", 2.582, 0.016, 12.858], ["Al", 0.824, 2.451, 12.845], ["Al", 4.265, 4.952, 12.784], ["Ru", 1.709, 8.601, 10.701], ["Ru", 5.162, 11.054, 10.695], ["Ru", 3.435, 13.517, 10.711], ["Ru", 1.703, 1.233, 10.72], ["Ru", 5.149, 3.684, 10.708], ["Ru", 3.418, 6.146, 10.695], ["Al", 4.297, 8.594, 10.659], ["Al", 2.572, 11.063, 10.681], ["Al", 0.847, 13.518, 10.685], ["Al", 4.291, 1.233, 10.702], ["Al", 2.567, 3.677, 10.679], ["Al", 0.833, 6.148, 10.683]]}, "run_times": ["r²SCAN relaxation of a bulk crystal, in our DFT code (2 atoms): 8 s on 16 vCPUs (AMD EPYC).", "r²SCAN relaxation of a bulk crystal, in our DFT code (2 atoms): 5 s on 8 vCPUs (AMD EPYC).", "r²SCAN relaxation of the bulk crystals on their common plane lattice, in our DFT code (2 atoms): 87 s on 16 vCPUs (AMD EPYC).", "search for the stack's forms with the learned potentials PET-MAD-XS and PET-MAD, 2 runs (190 atoms): 722 to 757 s each on 16 vCPUs (AMD EPYC, Intel Xeon).", "r²SCAN relaxation of the stack, in our DFT code, 2 runs (190 atoms): 40 to 58 s each on one H200.", "r²SCAN single point, in our DFT code, 4 runs (60 to 190 atoms): 47 to 142 s each on one H200.", "r²SCAN relaxation of one of the parted halves, in our DFT code, 3 runs (60 to 130 atoms): 12 to 19 s each on one H200.", "r²SCAN single point, in our DFT code (130 atoms): 199 s on one H100.", "r²SCAN relaxation of one of the parted halves, in our DFT code (130 atoms): 39 s on one H100.", "PBEsol relaxation of a bulk crystal, in our DFT code (2 atoms): 12 s on 16 vCPUs (AMD EPYC).", "PBEsol single point, in our DFT code, 3 runs (60 to 190 atoms): 12 to 44 s each on one H200.", "RPBE relaxation of a bulk crystal, in our DFT code (2 atoms): 10 s on 16 vCPUs (AMD EPYC).", "RPBE single point, in our DFT code, 3 runs (60 to 190 atoms): 16 to 38 s each on one H200.", "r²SCAN transmission in our DFT code (310 atoms): 119 s on one H200.", "PBEsol transmission in our DFT code (310 atoms): 128 s on one H200.", "LAK transmission in our DFT code (310 atoms): 139 s on one H200."]}